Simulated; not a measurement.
{"formula": "TaRuPt2", "space_group": "P4/mmm", "property": "plasma frequency and Fermi velocity", "method": {"name": "r²SCAN", "program": "The DFT code and BoltzTraP2 26.3.1", "known_error": "In our tests on 28 metals, its plasma frequencies missed the measured ones by 13% in the median and were mostly too high, most of all in the magnets Fe and FeSn, at 1.7 and 2.6 times the measured."}, "notes": ["BoltzTraP2 interpolated the bands from 294 irreducible k-points. The sums over the Fermi surface are at 300 K, without spin–orbit coupling. The plasma frequency is Drude's, unscreened. All electrons are taken to have one mean free path λ, which isn't calculated. Correlations that make electrons heavier are left out."], "values": {"plasma_frequency_eV": 4.56, "rms_fermi_velocity_1e5_m_per_s": 4.37, "resistivity_times_mean_free_path_1e-16_ohm_m2": 11.5, "lowest_plasma_frequency_eV": 4.03, "highest_plasma_frequency_eV": 5.47, "resistivity_times_mean_free_path_along_best_axis_1e-16_ohm_m2": 7.85, "resistivity_times_mean_free_path_along_worst_axis_1e-16_ohm_m2": 14.9}, "structure": {"cell": {"a": 3.863, "c": 4.049}, "sites": [["Ta", "1a", 0, 0, 0], ["Ru", "1c", 0.5, 0.5, 0], ["Pt", "2e", 0, 0.5, 0.5]], "relaxed_in": "r²SCAN", "starting_structure": "a calculated one from the Alexandria database"}, "ground_state": {"method": "r²SCAN", "program": "dft", "energy_above_hull_meV_per_atom": 14, "magnetic_order": "none"}, "notes_on_the_results": {"notes": ["The plasma frequency is 4.03 eV in the ab plane and 5.47 along c, with a root mean square of 4.56. On their own k-mesh, these sums have 0.63 states per eV and atom at the Fermi level.", "The resistivity times λ is 14.9 × 10⁻¹⁶ Ω m² in the ab plane and 7.85 along c, with a harmonic mean of 11.5."]}, "run_times": {"this_property": ["r²SCAN single point with band energies, 3 runs (4 atoms, 686 k-points): from 7 s (bands at 128 k-points) to 14 s (bands at 320 k-points) on 4 vCPUs (AMD EPYC), summing to 33 s.", "BoltzTraP2, band interpolation and Boltzmann transport, 2 runs (4 atoms, 7 bands): 10 s (128 irreducible k-points) and 10 s (294 irreducible k-points) on 4 vCPUs (AMD EPYC).", "Together these used 3.5 vCPU-minutes."]}}